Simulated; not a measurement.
{"formula": "VF2", "space_group": "P4_2/mnm", "property": "band gap", "method": {"name": "HSE06, without phonons or spin–orbit coupling", "program": "dft", "known_error": "In our tests on 44 magnetic insulators of 3d metals, HSE06 missed the measured gap, mostly an edge of absorption, by 0.7 eV on average, and was usually too wide."}, "notes": ["Whether the gap is direct is judged in the zone of the magnetic cell, which is twice as large as the crystal's primitive cell and folds its bands.", "Excitations within a partly filled d shell can absorb light far below this gap.", "The remaining notes are on the crystal's structure and ground state.", "r²SCAN+U can choose the wrong magnetic order, or give one to a crystal that really has none."], "structure": {"cell": {"a": 4.825, "c": 3.223}, "sites": [["V", "2a", 0, 0, 0], ["F", "4f", 0.3042, 0.3042, 0]], "relaxed_in": "r²SCAN+U (U = 1 eV on V)", "starting_structure": "a measured one from the Crystallography Open Database"}, "values": {"band_gap_eV": 3.61, "gap_type": "indirect", "least_direct_gap_eV": 3.64, "sizes_of_the_largest_moments_within_atomic_spheres_μB": {"V": 2.28}}, "ground_state": {"method": "r²SCAN+U", "program": "dft", "energy_above_hull_meV_per_atom": 0, "band_gap_eV": 2.57, "magnetic_order": "antiferromagnetic"}, "run_times": {"this_property": ["HSE06 single point with band energies (12 atoms, 75 k-points, bands at 1 k-point, spin-polarised): 67 s on 16 vCPUs (AMD EPYC)."]}}